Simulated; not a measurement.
{"step": "N2H4* + Cl* → NH2NH* + HCl*", "face": "Ru(0001)", "about": "Part of a network of reactions for the thermal atomic layer deposition of Ru on itself. The slab was cut from the crystal at rev-vdW-DF2's lattice (a = 2.711, c = 4.276 Å), and is 6.4 Å thick, with its lowest 50% of atoms held. In rev-vdW-DF2's tests of this slab with Cl, CO and an adatom, a finer k-mesh than the energies' moved an energy of adsorption by up to 0.01 eV (0.5%), a wider cell (where the site was the same) by 0.01 eV (0.6%), and more held layers by 0.07 eV (3.3%), where the percentages are of those energies' mean size.", "method": "Plane-wave PAW DFT in our DFT code. rev-vdW-DF2 made the structures and vibrations, from starts that learned potentials proposed, and r²SCAN+rVV10, optB88-vdW and RPBE are single points on those structures. optB88-vdW is close kin to rev-vdW-DF2, so their agreement shows little, and RPBE has no dispersion, so it binds large fragments too weakly. A star marks what is adsorbed. Each fragment is alone in its cell on a clean face, where a film that grows is crowded and rough. Energies are electronic, with no zero-point energy unless they say so. The slab is Ru64, with its lowest 32 atoms held, in a cell of 1.02 nm² by 22.5 Å, with a dipole correction. Its k-mesh is 2×2 shifted for structures and 3×3 shifted for energies, which are extrapolated from a Gaussian smearing of 0.2 eV. Each energy had a search for lower electronic states. rev-vdW-DF2's also tested for a magnet, and the other methods have spin only where it found one. Reactants and products are each at their lowest found, and apart, from runs that aren't among those timed here.", "search": "The learned potential PET-MAD began 36 scans and 80 guesses with the bonds half made, and refined the lowest, which it also tried at 24 other places. Another learned potential climbed from 32 copies of the lowest tops.", "known_errors": ["Against 9 binding energies of H, O and small molecules on Ru, Rh and Ir, derived from measurements, the mean absolute error was 0.33 eV (29% of the mean size) in rev-vdW-DF2, 0.49 (43%) in r²SCAN+rVV10, 0.33 (29%) in optB88-vdW and 0.29 (25%) in RPBE. In rev-vdW-DF2, all of them were too strong. RPBE's error is mostly that of NH₃ and two alkanes, which it binds too weakly or not at all. In rev-vdW-DF2, 7 differences between them of over 0.2 eV (0.61 on average) were 25% off, and 100% had the right sign. So rev-vdW-DF2 missed our pass mark (0.2 eV and 25%, with differences under 50% off and 85% right in sign). Trends between faces are barely tested. No measured case had a halogen, a precursor or a large ligand, or was on Mo or a compound.", "A random 162 steps were searched again on PET-MAD alone, about three times as hard and from another seed. In rev-vdW-DF2 its top was over 0.1 eV lower (about 14% of a typical barrier) in 24, and that much higher in 11. Only 10 of the lower ones were converged saddles that lead to the products, and those were at most 0.5 eV lower.", "As a test of the program alone, VASP made r²SCAN+rVV10 single points on the same structures for 1099 steps of smaller fragments without spin. Its barriers differed from our DFT code's by a mean 0.004 eV (0.6% of their mean size), and by at most 0.03."], "outcome": "Its barrier is unknown, which doesn't show that the step is slow. DFT converged no saddle on the lowest proposed path, and gave no sound estimate of its top.", "reaction_energy_eV": {"rev-vdW-DF2": 1.27, "r²SCAN+rVV10": 1.37, "optB88-vdW": 1.24, "RPBE": 1.17, "range": "0.20 eV, 16% of their mean size (0.13 eV without RPBE)", "signs": "agree"}, "run_times": ["a search for a fragment's poses with the learned potential PET-MAD (70 atoms): 143 s on 16 vCPUs (AMD EPYC).", "a search for a step's saddles with the learned potential PET-MAD (71 atoms): 3,811 s on 16 vCPUs (AMD EPYC).", "rev-vdW-DF2 search for a saddle and its ends in our DFT code, with the learned potential PET-MAD choosing the steps, 2 runs (71 atoms): 582 to 4,594 s each on 16 vCPUs (AMD EPYC).", "rev-vdW-DF2 relaxation of a slab in our DFT code (64 atoms): 29 s on 16 vCPUs (AMD EPYC).", "rev-vdW-DF2 single point on a slab in our DFT code, with a search for lower electronic states, 2 runs (64 atoms): 16 to 310 s each on 16 vCPUs (AMD EPYC).", "r²SCAN+rVV10 single point on a slab in our DFT code, with a search for lower electronic states (64 atoms): 130 s on 16 vCPUs (AMD EPYC).", "optB88-vdW single point on a slab in our DFT code, with a search for lower electronic states (64 atoms): 32 s on 16 vCPUs (AMD EPYC).", "RPBE single point on a slab in our DFT code, with a search for lower electronic states (64 atoms): 24 s on 16 vCPUs (AMD EPYC).", "searches for saddles and their ends with a learned potential, and not DFT (71 atoms): 32 s on one shared H100.", "rev-vdW-DF2 relaxation of a held top in our DFT code, with the learned potential PET-MAD choosing the steps (71 atoms): 208 s on 16 vCPUs (AMD EPYC)."]}